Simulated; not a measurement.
{"formula": "SiC", "crystal": "3C-SiC", "space_group": "F-43m", "property": "how much a point defect lowers the lattice thermal conductivity", "of": {"defect": "Pb on C's site", "site": "4c (0.25, 0.25, 0.25)", "charge": 3, "unpaired_electrons": 3, "guest's_distance_from_that_site_in_r²SCAN_Å": 0.0, "masses_amu": {"Pb": 207.2, "C": 12.0}, "1e20_per_cm3_as_percent_of_the_atoms": 0.1}, "series": ["Defects on C's site in 3C-SiC, at a charge of +3, as scatterers of heat", "Pb on C's site in 3C-SiC, at each charge, as a scatterer of heat", "Pb on C's site in different crystals, at a charge of +3, as a scatterer of heat"], "method": {"programs": "VASP 6.6.1 for the forces, phono3py 4.13 for three-phonon scattering and the Boltzmann equation, FourPhonon 1.3 for four-phonon scattering, and our own scripts for the sum over the three lowest branches, isotope scattering (by Tamura's formula), relaxations, force constants and T-matrix", "steps": ["The defect's spin and starting structure were taken from a separate search of ours in VASP, among several structures. By that search's energies in r²SCAN, set against HSE06's band edges, this is its stable charge for Fermi levels from 0 to 0.48 eV above the valence-band top, in a gap of 2.23 eV.", "It was relaxed in r²SCAN in supercells of 64 and 216 sites, and from r²SCAN's structure in HSE06 and in PBEsol in 64, each at that method's own lattice constants, in a uniform background charge, with its spin held. Since one k-point can distort a defect in the small supercell, r²SCAN relaxed it there with 4 symmetric ones, and the force that one alone then leaves was taken out of the other two methods' relaxations. Its distances and stretching constants are given for the large supercell in r²SCAN, and for the small one in the other two. ", "In each of those, force constants were calculated for the guest and its first neighbours, and for any far-moved or spin-bearing atoms and their neighbours, by moves of ±0.02 Å, with symmetry used for equivalent atoms. HSE06 and PBEsol take the change from the small supercell to the large one from r²SCAN. Further out, to about 8 Å, the change in the force constants comes from the defect's strain and the pure crystal's third-order constants.", "Each phonon's rate of scattering is the T-matrix's, which holds to all orders for one defect in an endless crystal (after Mingo and others, 2010). It's averaged over the defect's orientations, multiplied by the concentration, and added to the phonon's other rates. A rate that is given for a frequency is a weighted mean over the phonons within about 12% of it, each scaled to it as the fourth power (or within about 20% and as the square, for the pure crystal's). So near a sharp resonance it can be far from the rate at that very frequency. Mass and bonds interfere, so their separate parts don't add up to the whole. A resonance here is a frequency at which one scattering channel's phase shift rises through an odd multiple of π/2, where that channel scatters as strongly as it can. It may be sharp or very broad, and is counted only if the shift goes on by at least 0.1π before it falls back. The shifts are found with the crystal's spectrum smoothed over about 0.2% of its highest frequency, so a resonance that needs a sharper feature of that spectrum, such as a flat band's edge, isn't counted. In 200 tests on coarser grids of frequencies and wavevectors, 96% gave the same result within 3%. In the others the lowest resonance moved by up to 60%, or was found on only one grid.", "The pure crystal was relaxed in each method, at 0 K and with no thermal expansion. HSE06's was relaxed in r²SCAN with the hybrid's change in the forces and stress added, as found in a supercell of 64 atoms.", "Its harmonic force constants come from moving each atom by ±0.02 Å, in r²SCAN in a supercell of 216 atoms. HSE06's and PBEsol's are those, plus the method's own difference from r²SCAN in 64 atoms. Each supercell has one k-point, away from Γ, and a cutoff of 420 eV. The dipoles' long-range part has VASP's Born charges in PBEsol, and the electronic permittivity in r²SCAN from our DFT code. It's multiplied by 1.02 in HSE06 and 0.92 in PBEsol, as fitted to their distant force constants.", "Its third- and fourth-order constants were fitted to the forces in small, randomly shaken supercells, in r²SCAN and in PBEsol. HSE06 has no fit of its own. It takes r²SCAN's, with the third order multiplied by 1.02, the ratio of the two methods' cubic forces in one shaken supercell.", "The conductivity is the lattice's alone, with three-phonon, four-phonon and natural isotope scattering, and is a mean over directions unless one is named. Relaxation times were summed over a mesh of 29,791 wavevectors, except in the three lowest branches, which our own script summed over 6,000 distinct ones that crowd towards Γ. There the three- and four-phonon rates are interpolated, with the three-phonon ones near Γ calculated on meshes two and four times as fine. For longer waves than were calculated, both are taken to fall as the square of the frequency. What the full solution of the Boltzmann equation adds to the relaxation times' result was taken from a mesh of 9,261 wavevectors, and the tunnelling between branches was added."], "known_error": "This method missed our pass mark against measurements at 300 K. For 11 impurities that give few free carriers, r²SCAN's added thermal resistivity is typically off by a factor of 1.6, either way, where the mark was 1.5. The worst three are off by 2.5 to 3, and the conductivity itself typically by 22%. Of 21 pairs of their samples that differ clearly, 15 are in the right order. A twelfth impurity gave no result. It's much worse for dopants that give free carriers. For five in Si, 3C-SiC and GaN, the measured added resistivity is typically four times r²SCAN's, and can be far more, probably because the carriers' own scattering is left out. So these values aren't those of a crystal with that many free carriers. The change in the force constants is cut off beyond the nearest atoms, in every method alike. Against r²SCAN's own forces for a frozen sound wave, on ten dopants, that put the bonds' part of the scattering off by about 10% in the middle of the acoustic band, and by a typical factor of 1.5 (2.7 at worst) at the lowest frequencies tested, either way. Against published calculations of 12 defects, r²SCAN's added resistivity is within 40% for nine. For three shallow dopants it's about two to four times smaller than theirs, which we haven't explained."}, "results": {"r²SCAN": {"mean_conductivity_at_300_K_without_free_carriers_W_per_m_K": {"pure": 477, "1e17 per cm³": 473, "1e18 per cm³": 449, "1e19 per cm³": 343, "1e20 per cm³": 133, "1e21 per cm³": 27.3}, "defects_per_cm3_that_lower_it_by": {"a tenth": 2.1e+18, "half": 3.2e+19}, "with_1e20_defects_per_cm3": {"fall_at_300_K_percent": 72, "added_thermal_resistivity_at_300_K_m_K_per_kW": 5.4, "conductivity_at_300_K_with_part_of_the_scattering_W_per_m_K": {"the change of mass alone": 143, "the change of the bonds alone": 231}, "other_conductivities_W_per_m_K": {"at 200 K": {"pure": 921, "with_defects": 156}, "at 400 K": {"pure": 317, "with_defects": 116}, "at 600 K": {"pure": 190, "with_defects": 91.1}, "with boundaries that limit free paths to 20 nm, at 300 K": {"pure": 37.9, "with_defects": 27.7}, "with boundaries that limit free paths to 100 nm, at 300 K": {"pure": 115, "with_defects": 58.9}, "with boundaries that limit free paths to 1000 nm, at 300 K": {"pure": 282, "with_defects": 93.6}}, "below_which_half_of_the_heat_is_carried_by_relaxation_times_at_300_K": {"frequency_THz": {"pure": 5.7}, "free_path_nm": {"pure": 470}}, "mean_scattering_rates_of_phonons_at_300_K_per_ns": {"2 THz": {"by_the_defects": 25, "by_their_mass_alone": 5.5, "by_their_bonds_alone": 0.27, "in_the_pure_crystal": 1.9}, "3 THz": {"by_the_defects": 140, "by_their_mass_alone": 87, "by_their_bonds_alone": 1.4, "in_the_pure_crystal": 9.2}, "4 THz": {"by_the_defects": 32, "by_their_mass_alone": 940, "by_their_bonds_alone": 5.2, "in_the_pure_crystal": 8.1}, "6 THz": {"by_the_defects": 44, "by_their_mass_alone": 120, "by_their_bonds_alone": 170, "in_the_pure_crystal": 25}, "8 THz": {"by_the_defects": 150, "by_their_mass_alone": 64, "by_their_bonds_alone": 170, "in_the_pure_crystal": 28}, "12 THz": {"by_the_defects": 160, "by_their_mass_alone": 79, "by_their_bonds_alone": 130, "in_the_pure_crystal": 100}}}, "lowest_resonance": {"frequency_THz": 2.5}, "the_guest's_neighbours": [{"to": "4 Si", "distance_Å": 2.41, "stretching_constant_eV_per_Å2": 12.0}], "C's_neighbours_in_the_pure_crystal": [{"to": "4 Si", "distance_Å": 1.89, "stretching_constant_eV_per_Å2": 10.0}], "principal_stiffnesses_against_moving_that_atom_alone_eV_per_Å2": {"Pb": [17.5, 17.5, 17.5], "C in the pure crystal": [25.4, 25.4, 25.4]}}, "HSE06": {"mean_conductivity_at_300_K_without_free_carriers_W_per_m_K": {"pure": 517, "1e17 per cm³": 512, "1e18 per cm³": 485, "1e19 per cm³": 367, "1e20 per cm³": 137, "1e21 per cm³": 27.8}, "defects_per_cm3_that_lower_it_by": {"a tenth": 2e+18, "half": 2.9e+19}, "with_1e20_defects_per_cm3": {"fall_at_300_K_percent": 73, "added_thermal_resistivity_at_300_K_m_K_per_kW": 5.4, "conductivity_at_300_K_with_part_of_the_scattering_W_per_m_K": {"the change of mass alone": 148, "the change of the bonds alone": 235}, "other_conductivities_W_per_m_K": {"at 200 K": {"pure": 986, "with_defects": 159}, "at 400 K": {"pure": 344, "with_defects": 120}, "at 600 K": {"pure": 207, "with_defects": 95.4}, "with boundaries that limit free paths to 20 nm, at 300 K": {"pure": 39.1, "with_defects": 28.3}, "with boundaries that limit free paths to 100 nm, at 300 K": {"pure": 121, "with_defects": 60.4}, "with boundaries that limit free paths to 1000 nm, at 300 K": {"pure": 305, "with_defects": 96.7}}, "below_which_half_of_the_heat_is_carried_by_relaxation_times_at_300_K": {"frequency_THz": {"pure": 5.8}, "free_path_nm": {"pure": 510}}, "mean_scattering_rates_of_phonons_at_300_K_per_ns": {"2 THz": {"by_the_defects": 33, "by_their_mass_alone": 5.5, "by_their_bonds_alone": 0.3, "in_the_pure_crystal": 1.9}, "3 THz": {"by_the_defects": 93, "by_their_mass_alone": 87, "by_their_bonds_alone": 1.6, "in_the_pure_crystal": 8.5}, "4 THz": {"by_the_defects": 28, "by_their_mass_alone": 920, "by_their_bonds_alone": 6.0, "in_the_pure_crystal": 7.4}, "6 THz": {"by_the_defects": 46, "by_their_mass_alone": 120, "by_their_bonds_alone": 240, "in_the_pure_crystal": 22}, "8 THz": {"by_the_defects": 160, "by_their_mass_alone": 65, "by_their_bonds_alone": 180, "in_the_pure_crystal": 28}, "12 THz": {"by_the_defects": 170, "by_their_mass_alone": 79, "by_their_bonds_alone": 140, "in_the_pure_crystal": 91}}}, "lowest_resonance": {"frequency_THz": 2.4}, "the_guest's_neighbours": [{"to": "4 Si", "distance_Å": 2.4, "stretching_constant_eV_per_Å2": 12.7}], "C's_neighbours_in_the_pure_crystal": [{"to": "4 Si", "distance_Å": 1.88, "stretching_constant_eV_per_Å2": 10.5}], "principal_stiffnesses_against_moving_that_atom_alone_eV_per_Å2": {"Pb": [17.2, 17.2, 17.2], "C in the pure crystal": [26.1, 26.1, 26.1]}}, "PBEsol": {"mean_conductivity_at_300_K_without_free_carriers_W_per_m_K": {"pure": 463, "1e17 per cm³": 458, "1e18 per cm³": 437, "1e19 per cm³": 336, "1e20 per cm³": 129, "1e21 per cm³": 26.4}, "defects_per_cm3_that_lower_it_by": {"a tenth": 2.2e+18, "half": 3.2e+19}, "with_1e20_defects_per_cm3": {"fall_at_300_K_percent": 72, "added_thermal_resistivity_at_300_K_m_K_per_kW": 5.6, "conductivity_at_300_K_with_part_of_the_scattering_W_per_m_K": {"the change of mass alone": 137, "the change of the bonds alone": 210}, "other_conductivities_W_per_m_K": {"at 200 K": {"pure": 892, "with_defects": 151}, "at 400 K": {"pure": 306, "with_defects": 112}, "at 600 K": {"pure": 182, "with_defects": 88.0}, "with boundaries that limit free paths to 20 nm, at 300 K": {"pure": 37.5, "with_defects": 27.2}, "with boundaries that limit free paths to 100 nm, at 300 K": {"pure": 113, "with_defects": 57.6}, "with boundaries that limit free paths to 1000 nm, at 300 K": {"pure": 279, "with_defects": 92.5}}, "below_which_half_of_the_heat_is_carried_by_relaxation_times_at_300_K": {"frequency_THz": {"pure": 5.5}, "free_path_nm": {"pure": 510}}, "mean_scattering_rates_of_phonons_at_300_K_per_ns": {"2 THz": {"by_the_defects": 100, "by_their_mass_alone": 6.8, "by_their_bonds_alone": 0.34, "in_the_pure_crystal": 2.6}, "3 THz": {"by_the_defects": 50, "by_their_mass_alone": 130, "by_their_bonds_alone": 1.9, "in_the_pure_crystal": 8.7}, "4 THz": {"by_the_defects": 24, "by_their_mass_alone": 790, "by_their_bonds_alone": 7.8, "in_the_pure_crystal": 7.2}, "6 THz": {"by_the_defects": 52, "by_their_mass_alone": 100, "by_their_bonds_alone": 230, "in_the_pure_crystal": 25}, "8 THz": {"by_the_defects": 160, "by_their_mass_alone": 64, "by_their_bonds_alone": 170, "in_the_pure_crystal": 32}, "12 THz": {"by_the_defects": 180, "by_their_mass_alone": 95, "by_their_bonds_alone": 150, "in_the_pure_crystal": 100}}}, "lowest_resonance": {"frequency_THz": 2.3}, "the_guest's_neighbours": [{"to": "4 Si", "distance_Å": 2.41, "stretching_constant_eV_per_Å2": 11.7}], "C's_neighbours_in_the_pure_crystal": [{"to": "4 Si", "distance_Å": 1.89, "stretching_constant_eV_per_Å2": 10.1}], "principal_stiffnesses_against_moving_that_atom_alone_eV_per_Å2": {"Pb": [15.9, 15.9, 16.0], "C in the pure crystal": [24.3, 24.3, 24.3]}}}, "agreement": "At 300 K, 1e20 of these defects per cm³ lower the mean conductivity by 72% in r²SCAN, 73% in HSE06 and 72% in PBEsol. So the methods agree closely on the added resistivity, whose largest value is 1.04 times the smallest. Beside that of the C that it replaces, the guest's mean stiffness is 31% lower in r²SCAN, 34% lower in HSE06 and 34% lower in PBEsol. In every method the change of mass alone scatters more than that of the bonds. The lowest resonance is at 2.5 THz in r²SCAN, 2.4 THz in HSE06 and 2.3 THz in PBEsol.", "structure": {"host": {"cell_in_Å": {"r²SCAN": {"a": 4.354}, "HSE06": {"a": 4.344}, "PBEsol": {"a": 4.358}}, "sites_in_r²SCAN": [["Si", "4a", 0.0, 0.0, 0.0], ["C", "4c", 0.25, 0.25, 0.25]], "starting_structure": "a measured one from the Crystallography Open Database"}, "the_guest's_place_in_r²SCAN_as_fractions_of_the_cell": [0.25, 0.25, 0.25], "nearby_atoms_in_r²SCAN_in_Å_from_the_guest_with_x_along_a_and_y_in_the_plane_of_a_and_b": [["Pb", 0.0, 0.0, 0.0], ["Si", -1.39, -1.39, -1.39], ["Si", 1.39, -1.39, 1.39], ["Si", -1.39, 1.39, 1.39], ["Si", 1.39, 1.39, -1.39], ["C", 2.24, 2.24, 0.01], ["C", -2.24, -2.24, 0.01], ["C", -2.24, 0.01, -2.24], ["C", -0.01, 2.24, -2.24], ["C", 2.24, 0.01, 2.24], ["C", -0.01, -2.24, 2.24], ["C", 2.24, -2.24, -0.01], ["C", 0.01, -2.24, -2.24], ["C", 2.24, -0.01, -2.24], ["C", -2.24, 2.24, -0.01], ["C", -2.24, -0.01, 2.24], ["C", 0.01, 2.24, 2.24]]}, "notes": {"on all the methods": ["These values are for this defect alone, spread at random, with no clusters or precipitates. The higher concentrations may be far more than the crystal can dissolve.", "A charged defect comes with free carriers or with other defects that balance its charge, and their own scattering is left out, as is any heat that carriers conduct. For a shallow dopant, the free carriers can scatter more than the dopant does.", "The charge's pull on the ions is included only within the supercell. In 16 tests in r²SCAN, carrying it on to 11 Å by Coulomb's law typically raised the added resistivity by about 10% (from −4 to +21%), so it's probably a little low here, unless other charges screen that pull. The rates at the lowest frequencies typically rose by half, and at most nearly threefold, while some others fell. In 56 more tests it moved the lowest resonance by over 10% in about a tenth, and at most by a factor of two.", "Scattering by the defect's spin, or by its hopping between equivalent distortions, is left out.", "In r²SCAN the defect has less symmetry in the small supercell than in the large one. So where HSE06 and PBEsol split neighbours or stiffnesses that are alike in r²SCAN, that's probably their small supercell's doing.", "Spin–orbit coupling is left out.", "In r²SCAN, the added resistivity at 1e20 per cm³ changes by 8% without the finest mesh of wavevectors, by relaxation times.", "In the small supercell, one k-point leaves a force of up to 0.19 eV/Å in r²SCAN on the structure that was relaxed with several. So the defect feels its periodic images strongly there, and the other methods' differences from r²SCAN are less sure.", "The pure crystal's own force constants and scattering rates were calculated once beforehand, in 93 core-hours, which the runs below leave out.", "VASP prints its BRMIX warning once in a charged cell's first, rough run, since that starts from neutral atoms' density. That one is harmless."]}, "run_times": ["r²SCAN relaxation in VASP, 2 runs (64 to 216 atoms): 312 to 1,863 s each on 32 vCPUs (AMD EPYC).", "r²SCAN relaxation in VASP (64 atoms): 158 s on 16 vCPUs (Intel Xeon).", "r²SCAN force constants in VASP (64 atoms): 1,856 s on 16 vCPUs (AMD EPYC).", "the change in the force constants, and the supercell's stability, 4 runs: 1 to 3 s each on 4 vCPUs (AMD EPYC, Intel Xeon).", "r²SCAN force constants in VASP, 3 runs (216 atoms): 1,580 to 2,342 s each on 32 vCPUs (AMD EPYC, Intel Xeon).", "the T-matrix, and the Boltzmann equation in phono3py, 3 runs: 291 to 408 s each on 16 vCPUs (AMD EPYC, Intel Xeon).", "the scattering's phase shifts, for any resonances, 3 runs: 76 to 91 s each on 16 vCPUs (AMD EPYC, Intel Xeon).", "HSE06 relaxation in VASP (64 atoms): 477 s on 16 vCPUs (AMD EPYC).", "HSE06 single point, with the orbitals' phases, in VASP (64 atoms): 256 s on 16 vCPUs (AMD EPYC).", "HSE06 force constants in VASP, 2 runs (64 atoms): 1,367 to 2,010 s each on 16 vCPUs (AMD EPYC, Intel Xeon).", "PBEsol relaxation in VASP (64 atoms): 83 s on 16 vCPUs (AMD EPYC).", "PBEsol force constants in VASP (64 atoms): 578 s on 16 vCPUs (Intel Xeon)."]}